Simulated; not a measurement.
{"formula": "Li4Fe3Sb(PO4)4", "space_group": "P1", "property": "magnetic ground state among collinear orders", "method": {"name": "r²SCAN+U (U = 2.5 eV on Fe)", "program": "dft", "known_error": "On oxides and halides with a U in our tests, it told rightly whether a magnet has a net moment or is an antiferromagnet in 158 of 184, missed measured ordered moments by 0.3 μB on average, and gave an order to 10 of 11 that really have none. Its competing phases and elements may have used any of our builds. Put on one zero, their energies agreed within 0.13 meV per atom in nine of ten, but about one magnetic run in fifty ended in another state."}, "notes": ["The moments are spins alone, and a site's is that within a sphere whose radius is about 0.4 of its atom's shortest bond.", "A label such as Fe3 counts that element's sites, in the structure's order.", "The values with spin–orbit coupling rest on a further run, with no atom moved and the spins started along c. All the others leave it out.", "In our tests on oxides, the gap in r²SCAN with a U missed measured ones by 0.5 eV on average, and was about as often too wide as too narrow.", "With a U, an order of the d orbitals can distort a crystal far more than it really does."], "caution": "Some of these results are doubtful; see the notes after them.", "structure": {"cell": {"a": 4.755, "b": 6.023, "c": 11.131, "alpha": 98, "beta": 97.66, "gamma": 90.25}, "sites": [["Li", "1a", 0, 0, 0], ["Li", "1a", 0.0061, 0.5237, 0.021], ["Li", "1a", 0.6527, 0.6378, 0.4876], ["Li", "1a", 0.6708, 0.1182, 0.4692], ["Fe", "1a", 0.1172, 0.3277, 0.2752], ["Fe", "1a", 0.2044, 0.9336, 0.681], ["Fe", "1a", 0.5942, 0.8121, 0.2131], ["Sb", "1a", 0.5817, 0.3042, 0.7744], ["P", "1a", 0.068, 0.4095, 0.5722], ["P", "1a", 0.206, 0.858, 0.391], ["P", "1a", 0.4059, 0.7397, 0.9257], ["P", "1a", 0.6181, 0.2836, 0.1014], ["O", "1a", 0.2537, 0.9195, 0.8561], ["O", "1a", 0.2907, 0.5036, 0.8555], ["O", "1a", 0.2948, 0.7673, 0.051], ["O", "1a", 0.2985, 0.2848, 0.1008], ["O", "1a", 0.3179, 0.6377, 0.3254], ["O", "1a", 0.3213, 0.0451, 0.3261], ["O", "1a", 0.3721, 0.8913, 0.5222], ["O", "1a", 0.3968, 0.4089, 0.5875], ["O", "1a", 0.7165, 0.2487, 0.973], ["O", "1a", 0.7255, 0.7468, 0.9375], ["O", "1a", 0.7665, 0.0994, 0.1705], ["O", "1a", 0.7696, 0.5056, 0.1682], ["O", "1a", 0.8855, 0.8586, 0.389], ["O", "1a", 0.9256, 0.3717, 0.4374], ["O", "1a", 0.9607, 0.6341, 0.6295], ["O", "1a", 0.9623, 0.2042, 0.6269]], "relaxed_in": "r²SCAN+U (U = 2.5 eV on Fe)", "starting_structure": "a calculated one from the Alexandria database"}, "values": {"magnetic_order": "ferrimagnetic", "kind_of_order_is_decided_in_this_method": false, "net_moment_μB_per_formula_unit": 3.0, "magnetisation_T": 0.11, "site_moments_μB": {"Fe3": 3.45, "Fe2": 3.25, "Fe1": -3.46, "Sb": -0.1}, "with_spin_orbit": {"sizes_of_spin_moments_μB": {"Fe": {"from": 3.25, "to": 3.46}}, "net_spin_moment_μB_per_formula_unit": 3.0}, "without_it_on_the_same_k_points": {"sizes_of_spin_moments_μB": {"Fe": {"from": 3.25, "to": 3.46}}, "net_spin_moment_μB_per_formula_unit": 3.0}, "list_of_orders": [{"order": "the ground state's order (spins opposed in all of the Fe1–Fe3 pairs at 3.89 Å and all of the Fe1–Fe2 pairs at 5.36 Å)", "energy_meV_per_magnetic_atom": -8.3}, {"order": "spins opposed in all of the Fe1–Fe3 pairs at 3.89 Å and none of the Fe1–Fe2 pairs at 5.36 Å", "energy_meV_per_magnetic_atom": -6.7}, {"order": "spins opposed in 1/3 of the Fe1–Fe3 pairs at 3.89 Å and half of the Fe1–Fe2 pairs at 5.36 Å", "energy_meV_per_magnetic_atom": -4.9}, {"order": "parallel spins", "energy_meV_per_magnetic_atom": 0}]}, "ground_state": {"method": "r²SCAN+U", "program": "dft", "energy_above_hull_meV_per_atom": 73}, "notes_on_the_results": {"notes": ["By their coarse meshes of k-points, the list's energies can be several meV off.", "The crystal's relaxation began in space group Pm with 28 atoms in the primitive cell, and didn't keep that symmetry.", "The magnetic order is undecided, since the lowest states are too close to rank with confidence. One of them has opposed spins and no net moment, and the values are for another. Spins are opposed in all of the Fe1–Fe3 pairs at 3.89 Å and in all at 3.92 Å.", "This is the lowest state found from 41 collinear starts. The list's distances and energies, per Fe, are from rougher runs with fewer k-points, on one structure close to the final one. With the two compared states relaxed and with the full k-points, this state lies 8.3 meV per Fe below parallel spins. The comparison of the orders leaves out another run of the search, which is antiferromagnetic, with a net 0.0 μB per formula unit, and lies within 0.1 meV per Fe of this state. The list leaves out further states, from −4.9 up.", "Parallel spins gain 235 meV per Fe by a distortion that changes the crystal's symmetry, to which an opposed order led, and the comparison allows for that.", "The electrons with a U may settle in several states, and this is the lowest that a search found in this cell. The orbitals with a U have less symmetry than the starting structure, and the atoms were free to follow."]}}